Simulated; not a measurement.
{"formula": "MnV4Se8", "space_group": "F-43m", "property": "effective masses", "method": {"name": "r²SCAN without spin–orbit coupling or phonons, as the bare bands' conductivity masses, averaged over each edge's carriers at 300 K", "program": "The DFT code and BoltzTraP2 26.3.1", "known_error": "We have no test on magnets or on bands as narrow as its electrons', whose masses depend strongly on the functional, and whose real carriers often hop as small polarons."}, "notes": ["The distance to the next band is the least at one k-point, among the states within 0.1 eV of the edge.", "A density-of-states mass is that of one band with both spins which would hold as many carriers.", "Spin–orbit coupling splits a degenerate valence top, and in our tests on nine cubic crystals made the holes' density-of-states mass 1.8 times lighter.", "The moments are held in their order, which a real crystal may have lost at 300 K. Another order, even of nearly the same energy, can halve or double a heavy mass.", "The remaining notes are on the crystal's structure and ground state.", "r²SCAN can choose the wrong magnetic order, or give one to a crystal that really has none."], "caution": "Some of these results are doubtful; see the notes after them.", "values": {"electron_mass_mₑ": 13, "electron_density_of_states_mass_mₑ": 12, "effective_density_of_conduction_states_at_300_K_per_cm3": 1e+21, "conduction_bottom_at": "Γ", "distance_to_the_next_conduction_band_of_its_spin_eV": 0.0, "distance_to_the_conduction_bottom_of_the_other_spin_eV": 0.3, "hole_mass_mₑ": 1.8, "hole_density_of_states_mass_mₑ": 2.5, "effective_density_of_valence_states_at_300_K_per_cm3": 1e+20, "valence_top_at": "Γ", "distance_to_the_next_valence_band_of_its_spin_eV": 0.0, "distance_to_the_valence_top_of_the_other_spin_eV": 0.59}, "structure": {"cell": {"a": 10.332}, "sites": [["Mn", "4a", 0, 0, 0], ["V", "16e", 0.3902, 0.3902, 0.3902], ["Se", "16e", 0.137, 0.137, 0.137], ["Se", "16e", 0.6271, 0.6271, 0.6271]], "relaxed_in": "r²SCAN", "starting_structure": "a calculated one from the Alexandria database"}, "ground_state": {"method": "r²SCAN", "program": "dft", "energy_above_hull_meV_per_atom": 0, "magnetic_order": "ferromagnetic"}, "notes_on_the_results": {"notes": ["Three bands of one spin meet at the conduction bottom.", "Three bands of one spin meet at the valence top.", "HSE06 puts the conduction bottom at W, so the electrons' masses may differ from these.", "The gap of these bands, 0.38 eV, is well under HSE06's, 1.04, but HSE06 can overstate the gaps of such compounds, so either may be the nearer.", "The real crystal may be a metal, without these band edges.", "The remaining notes are on the crystal's structure and ground state.", "Without a U, the gap in r²SCAN of a compound with moments on an open d shell can be several times too narrow."]}, "run_times": {"this_property": ["r²SCAN single point with band energies (13 atoms, 5×5×5 k-mesh, bands at 16 k-points, spin-polarised): 42 s on 4 vCPUs (AMD EPYC).", "r²SCAN single point with band energies, 4 runs (13 atoms, 5×5×5 k-mesh, spin-polarised): from 14 s (bands at 27 k-points) to 86 s (bands at 320 k-points) on 16 vCPUs (AMD EPYC), summing to 3.3 min.", "BoltzTraP2, band interpolation and Boltzmann transport (13 atoms, 9 bands, 99 irreducible k-points): 5 s on 4 vCPUs (AMD EPYC).", "Together these used 56 vCPU-minutes."]}}